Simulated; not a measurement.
{"formula": "V3Ru5", "space_group": "Cmmm", "property": "Mössbauer parameters", "of": {"nucleus": "99Ru"}, "method": {"name": "r²SCAN", "program": "dft", "known_error": "In our tests its isomer shifts missed 11 measured ones by 0.06 mm/s on average, of a range of 1.9."}, "notes": ["The parameters are for atoms at rest. Velocities are for the γ ray of 89.4 keV. The coupling is eQVzz, for the excited level's tabulated quadrupole moment Q of +231 mb (Stone, IAEA, INDC(NDS)-0833, 2021). A site's number counts its element's sites in the structure's order.", "The isomer shift is against Ru metal, from the density at the nucleus by a straight line that is fitted to the measured shifts of 11 sites. Four of those are complex ions, which we calculated in salts of our own choice. We haven't compared this nucleus's calculated couplings with measured ones.", "Where the asymmetry is near 1, the signs and Vzz's axis say little."], "values": {"sites": {"Ru1": {"isomer_shift_mm_per_s": 0.09, "quadrupole_coupling_mm_per_s": 0.18, "Vzz_1e21_V_per_m2": 2.3, "asymmetry": 0.57, "Vzz_axis": "along c"}, "Ru2": {"isomer_shift_mm_per_s": 0.08, "quadrupole_coupling_mm_per_s": 0.52, "Vzz_1e21_V_per_m2": 6.71, "asymmetry": 0.59, "Vzz_axis": "at 39° to its shortest bond (to V)"}, "Ru3": {"isomer_shift_mm_per_s": 0.04, "quadrupole_coupling_mm_per_s": -0.08, "Vzz_1e21_V_per_m2": -0.98, "asymmetry": 0.89, "Vzz_axis": "along c"}}, "mean_isomer_shift_mm_per_s": 0.06}, "structure": {"cell": {"a": 6.759, "b": 8.02, "c": 3.974}, "sites": [["V", "2a", 0, 0, 0], ["V", "4j", 0, 0.2861, 0.5], ["Ru", "2b", 0.5, 0, 0], ["Ru", "4e", 0.25, 0.25, 0], ["Ru", "4h", 0.216, 0, 0.5]], "relaxed_in": "r²SCAN", "starting_structure": "a calculated one from the Open Quantum Materials Database"}, "ground_state": {"method": "r²SCAN", "program": "dft", "energy_above_hull_meV_per_atom": 71, "magnetic_order": "none"}, "notes_on_the_results": {"notes": ["By Löwdin's projections, Ru1's d orbitals hold 7.27 electrons, and dxy + dx²−y² − (dxz + dyz)/2 − dz² is −0.01, with z along the axis of Vzz; Ru2's d orbitals hold 7.33 electrons, and dxy + dx²−y² − (dxz + dyz)/2 − dz² is −0.02, with z along the axis of Vzz; Ru3's d orbitals hold 7.33 electrons, and dxy + dx²−y² − (dxz + dyz)/2 − dz² is −0.01, with z along the axis of Vzz. These counts move charge from anions to cations, so they compare only between sites with like neighbours, and to about 0.03 electron. A positive imbalance makes Vzz more positive, but uneven p orbitals, which aren't counted, often outweigh it.", "The remaining notes are on the crystal's structure and ground state.", "The crystal lies 71 meV per atom above another structure of this formula, one built by analogy with a form of Ru₅Si₃, in space group Pbam."]}, "run_times": {"this_property": ["r²SCAN single point with electric field gradients, 2 runs (8 atoms): 18 s (1,728 k-points) and 26 s (3,840 k-points) on 16 vCPUs (AMD EPYC).", "r²SCAN single point (8 atoms, 768 k-points): 34 s on 4 vCPUs (AMD EPYC).", "Together these used 14 vCPU-minutes."]}}